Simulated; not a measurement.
{"formula": "Ca3As2", "space_group": "R-3c", "property": "Bader charges", "method": {"name": "r²SCAN+rVV10, with Bader's analysis of the density", "program": "our DFT code", "known_error": "In our tests on over 100 crystals, our DFT code's and VASP's mean charges of an element differed by 0.01 e in the median, and by about 0.3 e at most, in perchlorates, where our DFT code's match a calculation with all the electrons."}, "notes": ["A Bader charge is not an oxidation state: in a salt it's usually smaller, and in an alloy it also counts how the atoms share the space.", "Our own script averages the atoms' charges, and gives any maximum of the density on a bond between two like atoms of a non-metal or metalloid to those atoms.", "The remaining notes are on the crystal's structure and ground state.", "The gap in r²SCAN+rVV10 is typically 20 to 30% too narrow, by our tests."], "caution": "The crystal's structure or ground state is in some doubt; see the notes after the results.", "structure": {"cell": {"a": 7.448, "c": 19.195}, "sites": [["Ca", "18e", 0.2906, 0, 0.25], ["As", "12c", 0, 0, 0.1429]], "relaxed_in": "r²SCAN+rVV10", "starting_structure": "a calculated one, made by putting other elements into a structure from the Materials Project or the Crystallography Open Database and relaxing it with the learned potential PET-OMat"}, "values": {"mean_charges_e": {"Ca": 1.42, "As": -2.13}, "mean_basin_volumes_Å3": {"Ca": 16.5, "As": 52.1}}, "ground_state": {"method": "r²SCAN+rVV10", "program": "our DFT code", "energy_above_hull_meV_per_atom": 62, "magnetic_order": "none"}, "notes_on_the_results": {"notes": ["The remaining notes are on the crystal's structure and ground state.", "The crystal lies 62 meV per atom above another structure of this formula, one from our own calculations in space group Pnma."]}, "run_times": {"this_property": ["Our DFT code, r²SCAN+rVV10 single point with Bader charges (10 atoms, 5×5×5 k-mesh): 25 s on 4 vCPUs (Intel Xeon)."]}}